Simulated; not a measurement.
{"formula": "TaFe3Ni12", "space_group": "P4/mmm", "property": "relaxed structure and formation energy", "method": {"name": "r²SCAN", "program": "dft", "known_error": "On magnetic metals in our tests, it missed measured formation enthalpies by 0.08 eV per atom and volumes by 2% on average. Its competing phases and elements may have used any of our builds. Put on one zero, their energies agreed within 0.13 meV per atom in nine of ten, but about one magnetic run in fifty ended in another state."}, "notes": ["A learned potential took the relaxation's first steps, and DFT finished it. No distortion of lower symmetry was looked for, except any that an order of spins or orbitals brings, so the crystal may be unstable against one.", "The values with spin–orbit coupling rest on a further run, with no atom moved and the spins started along c. All the others leave it out.", "The hull is built from a list of measured and predicted phases of these elements, in the same method. Most of those were relaxed by a learned potential and then loosely by DFT, which in a few left the potential's cell as it was.", "In our tests the cohesive energies of 22 transition metals missed by 0.4 eV per atom on average, and a compound carries its elements' errors in proportion.", "The states at the Fermi level are averaged over about 0.1 eV.", "A label such as Fe1 counts that element's sites, in the structure's order.", "The formation energy is relative to bcc Ta, ferromagnetic bcc Fe and ferromagnetic fcc Ni.", "Our list of phases has no other structure of this formula, so none was compared.", "r²SCAN puts the magnetic metals Cr, Fe and Co too low in energy beside many of their compounds, so one that has been made can seem unstable, most of all where that element is among its competing phases. In our tests, the formation energies of CoSb, Co₂P, Zr₂Co, HfCo₂, FeGe, FeSi and Cr₃Si lay about 0.1 to 0.2 eV per atom above measured ones, but those of Pt's alloys with Cr or Fe (CrPt₃, FePt, FePt₃ and Fe₃Pt) lay about as far below.", "r²SCAN can give a metal moments that are too large, or that the real one lacks, and can choose the wrong order."], "caution": "Some of these results are doubtful; see the notes after them.", "values": {"formation_energy_eV_per_atom": -0.163, "energy_above_hull_meV_per_atom": 20, "cohesive_energy_eV_per_atom": 5.02, "band_gap_eV": 0.0, "states_at_fermi_level_per_eV_per_atom": 0.55, "unenhanced_sommerfeld_coefficient_mJ_per_K2_per_mol_of_atoms": 1.29, "density_g_per_cm3": 9.79, "volume_Å3_per_atom": 11.16, "magnetic_order": "antiferromagnetic", "kind_of_order_is_decided_in_this_method": false, "net_moment_μB_per_formula_unit": 0.0, "formation_energy_with_spin_orbit_eV_per_atom": -0.164, "band_gap_with_spin_orbit_eV": 0.0, "states_at_fermi_level_with_spin_orbit_per_eV_per_atom": 0.55, "dimensions_of_bonding": 3, "is_polar": false, "nearest_neighbours_Å": {"Fe–Ni": 2.46, "Ni–Ni": 2.49, "Ta–Ni": 2.51}, "neighbours": {"Ta": "12 Ni (4 at 2.51 and 8 at 2.56 Å) [cuboctahedron]", "Fe1 and Fe2": "12 Ni at 2.46 to 2.52 Å [cuboctahedron]", "Ni1": "4 Ta at 2.51 Å and 8 Ni at 2.56 Å [cuboctahedron]", "Ni2 and Ni3": "8 Ni at 2.49 Å and 4 Fe at 2.51 Å [cuboctahedron]", "Ni4": "8 Ni (2 at 2.49, 4 at 2.51 and 2 at 2.56 Å), 2 Fe at 2.52 Å and 2 Ta at 2.56 Å [cuboctahedron]", "Ni5": "4 Fe (2 at 2.46 and 2 at 2.49 Å) and 8 Ni (4 at 2.49 and 4 at 2.51 Å) [cuboctahedron]"}, "shortest_distances_of_other_pairs_Å": {"Fe–Fe": 3.45, "Ta–Ta": 3.55, "Ta–Fe": 3.63}, "lowest_mixture_of_other_formulas": [{"formula": "FeNi3", "space_group": "Pm-3m", "share_of_atoms": 0.75, "formation_energy_eV_per_atom": -0.13, "structure_is_from": "the Materials Project"}, {"formula": "TaNi3", "space_group": "I4/mmm", "share_of_atoms": 0.25, "formation_energy_eV_per_atom": -0.341, "structure_is_from": "the Materials Project"}], "energy_above_that_mixture_meV_per_atom": 20}, "structure": {"cell": {"a": 3.552, "c": 14.147}, "sites": [["Ta", "1a", 0, 0, 0], ["Fe", "1b", 0, 0, 0.5], ["Fe", "2g", 0, 0, 0.2565], ["Ni", "1c", 0.5, 0.5, 0], ["Ni", "1d", 0.5, 0.5, 0.5], ["Ni", "2h", 0.5, 0.5, 0.2534], ["Ni", "4i", 0, 0.5, 0.1304], ["Ni", "4i", 0, 0.5, 0.3771]], "relaxed_in": "r²SCAN", "before_relaxation": {"source": "a calculated one from the Alexandria database", "space_group": "P4/mmm", "cell": {"a": 3.584, "c": 14.288}, "sites": [["Ta", "1a", 0, 0, 0], ["Fe", "1b", 0, 0, 0.5], ["Fe", "2g", 0, 0, 0.2567], ["Ni", "1c", 0.5, 0.5, 0], ["Ni", "1d", 0.5, 0.5, 0.5], ["Ni", "2h", 0.5, 0.5, 0.2535], ["Ni", "4i", 0, 0.5, 0.1304], ["Ni", "4i", 0, 0.5, 0.377]]}}, "notes_on_the_results": {"notes": ["The relaxed crystal is itself among the listed phases, one from Alexandria.", "The magnetic order is undecided, since the lowest states are too close to rank with confidence."]}, "run_times": {"relaxation_and_ground_state": ["The learned potential PET-OMat, first guess at the structure, which DFT may not use (16 atoms): 9 s on 4 vCPUs (AMD EPYC).", "r²SCAN single point, 14 runs: from 17 s (16 atoms, 50 k-points, spin-polarised) to 6.1 min (32 atoms, 128 k-points, spin-polarised, light settings) on 4 vCPUs, summing to 29 min.", "r²SCAN single point, 4 runs (spin-polarised): from 4 s (16 atoms, 1,176 k-points) to 5 s (32 atoms, 128 k-points, light settings) on one H100 GPU, summing to 17 s.", "r²SCAN single point (64 atoms, 64 k-points, spin-polarised, light settings): 87 s on 16 vCPUs (AMD EPYC).", "r²SCAN relaxation (16 atoms, 256 k-points, spin-polarised, 5 steps): 3.0 min on 4 vCPUs (AMD EPYC 7R32).", "r²SCAN single point, 2 runs (spin-polarised, light settings): 1.8 min (16 atoms, 256 k-points) and 2.6 min (32 atoms, 128 k-points) on 4 vCPUs.", "r²SCAN single point with band energies (32 atoms, 676 k-points, bands at 96 k-points, spin-polarised): 5.6 min on 16 vCPUs (AMD EPYC).", "r²SCAN single point with density of states (32 atoms, 64 k-points, 512-point k-mesh for the density of states, spin-polarised): 55 s on 16 vCPUs (AMD EPYC).", "r²SCAN+SOC single point with density of states (32 atoms, 64 k-points, 512-point k-mesh for the density of states): 28 min on 16 vCPUs (AMD EPYC).", "Together these used 12 vCPU-hours and 17 s of an H100."]}}